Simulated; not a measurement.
{"material": "amorphous SiO₂/largely crystalline HfO₂ with an oxide layer of 50% Ra and 50% Th", "family": "dipole layers between amorphous silica and largely crystalline hafnia", "design": {"dopant": "Ra", "codopant": "Th", "share": 50}, "added_cations_1e14_per_cm2": {"Ra": 3.63, "Th": 3.63}, "method": "Learned potentials made this structure. NEP89 quenched the two films, and PET-MAD relaxed them, and then, with every mass set to 25 u, melted the middle of the stack at 5000 K, held it at 3200 K for 4.5 ps, cooled it to 1400 K in 9 ps and then to 100 K, and relaxed it. r²SCAN at 500 eV (PAW, Γ point, dipole correction) then relaxed it for up to 12 steps, towards 0.12 eV/Å. Atoms tagged 0 stayed where the potentials put them, and those tagged 2 moved as one body. The undoped stacks' and crystalline oxides' values were calculated beforehand in the DFT code, with the same PAW files. A threshold shift is the vacuum step of a blank, which is the same stack with a layer of HfO₂, less this stack's.", "check_against_measurements": "This method missed its check: for six elements, differences between mean shifts were 0.32 V off, where 0.25 was allowed and predicting no change gives 0.44. That supports a large change's direction, and not its size. The other quantities are unchecked. No measured shift was compared for Ra. No measured shift was compared for Th.", "limits": "There is no silicon channel, gate metal or fixed charge, and the layer was put at the interface by hand. The potentials have no explicit long-range electrostatics. PET-MAD's energies favour large dipoles more than r²SCAN's do, so it probably exaggerates differences between layers. The slab's free faces can set its gap. The melt's height is fixed by an assumed volume for each oxide, which the added thickness mostly repeats.", "note": "This is one small glass. Its step scatters from glass to glass by 0.6 to 1.2 V, depending on the layer, so only the mean of many is a prediction. A state's shares are as the DFT code divides it among the atoms, and another division would give other shares.", "zero_of_the_shifts": "The blank only adds HfO₂ to HfO₂, which should shift nothing, yet its vacuum step lies 0.26 ± 0.05 V from that of the stack with no layer, for an unknown cause. So the zero of these shifts is unsure by about that much, and those from the blank were mostly more negative than the measured ones.", "threshold_shift_of_all_cells_V": {"mean": -0.759, "standard_error": 0.076, "cells": 128, "mean_from_the_stack_with_no_layer": -0.494}, "r2SCAN": {"vacuum_step_hafnia_less_silica_eV": -0.767, "slab_gap_eV": 3.945, "highest_filled_state_shares": {"O": 0.94, "Si": 0.0, "Hf": 0.04, "Ra": 0.01, "Th": 0.0}, "lowest_empty_state_shares": {"O": 0.43, "Si": 0.0, "Hf": 0.57, "Ra": 0.01, "Th": 0.0}, "threshold_shift_V": -0.757, "largest_force_left_eV_per_angstrom": 0.081, "dopants": {"Ra": {"effective_coordination_number": 6.37, "oxygen_bond_angstrom": 2.813, "share_of_its_oxygens_on_Si": 0.17, "share_of_its_oxygens_on_Hf": 0.88}, "Th": {"effective_coordination_number": 5.11, "oxygen_bond_angstrom": 2.289, "share_of_its_oxygens_on_Si": 0.59, "share_of_its_oxygens_on_Hf": 0.35}}, "Si_O_Si_bridges": 43, "oxygens_on_one_Si": 10, "O_O_bonds": 0}, "structure_from_the_learned_potentials": {"cell_angstrom": [10.5, 10.5, 30.0], "elements": "O Si Si O O O Si O O O O Si O Si Si O Si Si O O O Si Si O O O O O O O O O Si O O O Si Si O O O Si O O O O Si O Si O Si O O O O Si O O Si Si O O Si Si O O Si O Si O O O Hf O O Hf O O Hf O O O Hf Hf Hf O O Hf O O Hf O O Hf O O O Hf O O O O O O Hf Hf O O O O O O O O O O O Hf Hf O O O O O O Hf Hf O O Hf O O Hf Hf Hf O O O O Hf O Hf Hf Hf O Ra O O Th O O Ra O O Ra O O Th O Ra O Th O Th", "tags": "11011110011110101111101110110111100101000000001100000110011111001001000012212211222112212211122211111112211121121222122111212212221122222111122111111111111111111111", "positions_angstrom": [[4.395, 2.103, 9.686], [2.002, 8.313, 9.418], [0.545, 3.571, 8.888], [3.238, 9.268, 9.741], [10.387, 4.293, 10.126], [9.878, 1.278, 13.139], [2.444, 3.969, 13.131], [4.433, 6.752, 5.302], [5.133, 9.379, 5.798], [7.978, 9.308, 10.031], [4.867, 5.547, 9.582], [9.653, 5.528, 10.819], [6.692, 7.886, 11.94], [8.955, 9.348, 6.938], [3.784, 9.946, 11.109], [5.259, 4.156, 5.358], [0.295, 7.915, 11.908], [7.793, 8.973, 11.601], [9.822, 10.323, 15.891], [6.078, 4.61, 12.449], [8.579, 4.985, 11.874], [8.358, 6.497, 8.192], [0.211, 4.748, 14.798], [2.822, 3.37, 11.638], [1.67, 2.5, 9.476], [4.256, 7.725, 7.739], [8.948, 6.489, 9.702], [7.712, 2.503, 12.068], [6.817, 6.023, 8.115], [0.283, 6.341, 11.604], [9.23, 8.357, 12.201], [5.289, 10.423, 10.664], [5.565, 0.933, 9.409], [9.848, 2.943, 7.914], [9.446, 10.3, 8.152], [0.921, 8.204, 13.358], [4.066, 5.213, 5.736], [2.924, 2.207, 10.506], [5.896, 3.523, 7.768], [5.955, 1.586, 5.842], [10.474, 4.151, 5.625], [6.244, 3.152, 6.222], [1.408, 8.662, 7.975], [2.59, 8.597, 5.734], [10.284, 9.016, 6.013], [8.441, 7.936, 7.512], [7.308, 4.004, 11.636], [9.384, 0.966, 10.609], [6.064, 0.06, 6.456], [7.864, 3.404, 6.035], [1.165, 8.214, 6.442], [2.559, 4.74, 5.288], [1.379, 4.453, 7.791], [7.189, 1.224, 9.352], [7.744, 10.392, 12.425], [1.242, 4.994, 6.239], [0.971, 6.608, 6.271], [2.573, 6.753, 9.427], [8.686, 1.207, 12.083], [8.516, 0.241, 9.446], [3.783, 8.859, 12.304], [6.999, 4.093, 10.025], [9.262, 3.897, 6.7], [3.867, 6.323, 8.528], [2.309, 0.087, 14.663], [5.434, 0.229, 7.956], [4.122, 8.143, 6.141], [0.91, 8.594, 10.587], [6.134, 4.733, 8.829], [9.126, 5.378, 7.342], [7.634, 10.082, 6.299], [3.843, 5.244, 7.335], [1.372, 6.464, 17.337], [5.607, 7.784, 22.896], [5.606, 0.007, 22.702], [9.287, 3.515, 21.024], [9.106, 7.784, 22.894], [7.358, 5.298, 24.657], [3.528, 9.113, 17.94], [7.192, 10.051, 20.172], [9.109, 0.007, 22.702], [0.356, 2.857, 24.707], [9.107, 4.005, 24.284], [8.852, 6.794, 19.502], [5.607, 3.023, 20.258], [3.856, 5.298, 24.657], [9.105, 2.533, 22.894], [5.673, 7.311, 16.416], [3.856, 8.106, 24.709], [7.356, 2.856, 24.712], [9.203, 10.45, 20.355], [0.59, 9.764, 20.649], [3.106, 7.401, 16.567], [9.108, 9.254, 24.285], [0.357, 8.106, 24.708], [0.358, 0.049, 24.659], [9.376, 8.728, 19.054], [2.297, 5.063, 20.536], [7.359, 6.929, 21.046], [5.749, 5.366, 16.32], [4.927, 7.686, 18.413], [8.573, 4.722, 19.719], [0.496, 8.097, 16.249], [0.356, 5.299, 24.657], [2.107, 4.004, 24.283], [0.154, 9.64, 17.649], [0.588, 6.726, 20.999], [10.118, 3.415, 15.547], [7.356, 0.047, 24.659], [3.629, 9.09, 20.373], [5.726, 4.839, 19.501], [9.108, 5.258, 22.699], [7.451, 2.325, 21.022], [2.108, 0.007, 22.702], [5.607, 5.258, 22.701], [5.607, 2.533, 22.896], [4.752, 0.059, 18.648], [5.607, 4.005, 24.284], [7.356, 6.669, 23.183], [7.236, 6.821, 18.406], [10.248, 1.626, 21.037], [4.66, 9.31, 16.239], [2.107, 2.532, 22.894], [5.897, 2.461, 18.431], [3.857, 2.857, 24.71], [3.856, 1.418, 23.185], [5.67, 6.642, 19.976], [7.357, 8.106, 24.711], [2.106, 5.258, 22.7], [2.107, 9.254, 24.284], [3.621, 3.661, 20.507], [3.712, 6.582, 21.0], [0.356, 6.668, 23.183], [5.608, 9.254, 24.285], [0.355, 1.418, 23.184], [2.106, 7.784, 22.892], [3.857, 0.048, 24.66], [4.356, 1.381, 21.016], [9.612, 0.727, 18.547], [1.818, 8.322, 20.73], [1.453, 5.269, 15.718], [7.356, 1.418, 23.185], [3.856, 6.669, 23.183], [5.244, 10.201, 20.564], [2.85, 0.782, 11.32], [3.894, 3.787, 16.666], [9.592, 5.925, 14.713], [2.692, 2.888, 14.327], [0.731, 1.512, 14.808], [1.708, 8.136, 18.694], [0.662, 3.937, 20.598], [1.979, 1.678, 19.694], [7.452, 8.115, 15.887], [0.806, 4.216, 13.348], [8.015, 4.38, 17.195], [10.009, 6.148, 17.976], [4.998, 7.307, 14.422], [9.326, 8.145, 14.779], [1.947, 0.008, 17.54], [6.954, 0.19, 17.37], [3.232, 5.381, 13.228], [2.97, 8.577, 14.585], [2.359, 5.192, 18.526], [4.972, 6.513, 12.385]]}, "structure_after_r2SCAN": {"cell_angstrom": [10.5, 10.5, 30.0], "elements": "O Si Si O O O Si O O O O Si O Si Si O Si Si O O O Si Si O O O O O O O O O Si O O O Si Si O O O Si O O O O Si O Si O Si O O O O Si O O Si Si O O Si Si O O Si O Si O O O Hf O O Hf O O Hf O O O Hf Hf Hf O O Hf O O Hf O O Hf O O O Hf O O O O O O Hf Hf O O O O O O O O O O O Hf Hf O O O O O O Hf Hf O O Hf O O Hf Hf Hf O O O O Hf O Hf Hf Hf O Ra O O Th O O Ra O O Ra O O Th O Ra O Th O Th", "tags": "11011110011110101111101110110111100101000000001100000110011111001001000012212211222112212211122211111112211121121222122111212212221122222111122111111111111111111111", "positions_angstrom": [[4.446, 2.169, 9.648], [2.046, 8.352, 9.402], [0.545, 3.571, 8.888], [3.288, 9.329, 9.622], [10.387, 4.313, 10.111], [9.897, 1.536, 13.194], [2.606, 4.113, 13.09], [4.433, 6.752, 5.302], [5.133, 9.379, 5.798], [8.08, 9.385, 10.085], [4.868, 5.548, 9.57], [9.672, 5.56, 10.81], [6.856, 7.954, 11.929], [8.955, 9.348, 6.938], [3.823, 10.003, 10.996], [5.259, 4.156, 5.358], [0.398, 7.951, 11.909], [7.939, 9.07, 11.664], [9.981, 10.565, 15.914], [6.098, 4.689, 12.452], [8.609, 5.017, 11.87], [8.358, 6.497, 8.192], [0.459, 5.032, 14.81], [2.886, 3.41, 11.616], [1.697, 2.538, 9.466], [4.256, 7.725, 7.739], [8.953, 6.508, 9.691], [7.688, 2.556, 12.06], [6.817, 6.023, 8.115], [0.312, 6.393, 11.548], [9.384, 8.493, 12.266], [5.342, 10.48, 10.625], [5.61, 0.991, 9.378], [9.848, 2.943, 7.914], [9.446, 10.3, 8.152], [1.117, 8.184, 13.308], [4.066, 5.213, 5.736], [2.972, 2.264, 10.473], [5.896, 3.523, 7.768], [5.955, 1.586, 5.842], [10.474, 4.151, 5.625], [6.244, 3.152, 6.222], [1.408, 8.662, 7.975], [2.59, 8.597, 5.734], [10.284, 9.016, 6.013], [8.441, 7.936, 7.512], [7.312, 4.064, 11.644], [9.42, 1.083, 10.607], [6.064, 0.06, 6.456], [7.864, 3.404, 6.035], [1.165, 8.214, 6.442], [2.559, 4.74, 5.288], [1.379, 4.453, 7.791], [7.232, 1.266, 9.288], [7.853, 10.495, 12.461], [1.242, 4.994, 6.239], [0.971, 6.608, 6.271], [2.594, 6.784, 9.43], [8.758, 1.335, 12.107], [8.569, 0.307, 9.458], [3.828, 8.884, 12.145], [7.01, 4.126, 10.024], [9.262, 3.897, 6.7], [3.867, 6.323, 8.528], [2.218, 0.321, 14.101], [5.434, 0.229, 7.956], [4.122, 8.143, 6.141], [0.985, 8.655, 10.583], [6.134, 4.733, 8.829], [9.126, 5.378, 7.342], [7.634, 10.082, 6.299], [3.843, 5.244, 7.335], [1.77, 6.952, 17.181], [6.028, 8.385, 22.748], [6.027, 0.608, 22.554], [9.726, 4.082, 20.884], [9.528, 8.384, 22.746], [7.78, 5.898, 24.509], [3.908, 9.719, 17.706], [7.598, 10.672, 19.983], [9.53, 0.608, 22.555], [0.777, 3.458, 24.559], [9.528, 4.606, 24.136], [9.272, 7.318, 19.362], [6.035, 3.6, 20.091], [4.277, 5.899, 24.51], [9.526, 3.134, 22.746], [5.821, 7.737, 16.177], [4.277, 8.707, 24.561], [7.777, 3.457, 24.565], [9.615, 11.012, 20.217], [1.068, 10.349, 20.42], [3.573, 7.717, 16.466], [9.529, 9.855, 24.138], [0.778, 8.707, 24.561], [0.779, 0.649, 24.512], [9.766, 9.269, 19.015], [2.738, 5.607, 20.405], [7.787, 7.501, 20.906], [6.029, 5.842, 16.203], [5.363, 8.352, 18.204], [9.123, 5.27, 19.511], [1.107, 8.64, 16.018], [0.777, 5.899, 24.51], [2.528, 4.605, 24.136], [0.552, 10.082, 17.6], [0.992, 7.32, 20.85], [10.441, 3.724, 15.648], [7.778, 0.648, 24.512], [4.091, 9.653, 20.343], [6.193, 5.437, 19.422], [9.53, 5.858, 22.552], [7.862, 2.912, 20.913], [2.529, 0.608, 22.555], [6.028, 5.859, 22.553], [6.028, 3.134, 22.749], [5.07, 0.63, 18.467], [6.028, 4.605, 24.136], [7.777, 7.27, 23.036], [7.644, 7.359, 18.328], [10.639, 2.189, 20.886], [4.77, 9.873, 15.935], [2.528, 3.133, 22.747], [6.328, 3.007, 18.296], [4.278, 3.458, 24.562], [4.278, 2.018, 23.038], [6.127, 7.267, 19.776], [7.778, 8.707, 24.563], [2.527, 5.859, 22.553], [2.528, 9.855, 24.137], [4.048, 4.227, 20.275], [4.105, 7.157, 20.837], [0.777, 7.269, 23.035], [6.029, 9.855, 24.138], [0.776, 2.019, 23.036], [2.527, 8.385, 22.745], [4.278, 0.649, 24.513], [4.763, 1.979, 20.881], [10.08, 1.232, 18.41], [2.273, 8.878, 20.569], [1.725, 5.681, 15.607], [7.777, 2.019, 23.038], [4.277, 7.27, 23.035], [5.65, 10.828, 20.369], [2.889, 0.818, 11.221], [4.175, 4.22, 16.593], [9.784, 6.146, 14.698], [2.93, 3.119, 14.331], [0.916, 1.8, 14.798], [2.142, 8.69, 18.52], [1.113, 4.486, 20.609], [2.371, 2.197, 19.564], [7.626, 8.562, 15.683], [0.978, 4.372, 13.37], [8.247, 4.853, 17.08], [10.322, 6.932, 17.644], [5.092, 7.626, 14.246], [9.641, 8.393, 14.877], [2.258, 0.576, 17.255], [7.392, 0.6, 17.14], [3.348, 5.54, 13.066], [3.096, 8.913, 14.463], [2.614, 5.665, 18.409], [5.078, 6.67, 12.291]]}, "run_times": ["melt and quench of 2 cells with the learned potential PET-MAD, 64 runs (164 atoms): 2,146 to 8,077 s each on 4 vCPUs (AMD EPYC, Intel Xeon).", "r²SCAN relaxation, 128 runs (164 atoms): 296 to 2,464 s each on 16 vCPUs (AMD EPYC, Intel Xeon).", "HSE06 single point, 4 runs (164 atoms): 992 to 1,272 s each on 16 vCPUs (Intel Xeon)."]}